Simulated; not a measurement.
{"material": "amorphous Ta₀.₉Be₀.₁O₂.₃₅ on monolayer MoS₂", "family": "amorphous insulators on monolayer channels", "design": {"channel": "MoS2", "host": "Ta", "guest": "Be", "share": 0.1, "nitrogen": 0}, "what": "one periodic stack of amorphous Ta₀.₉Be₀.₁O₂.₃₅ and monolayer MoS₂, with two interfaces", "formula": "Be3Mo12Ta30H8O82S24", "method": "A stack is periodic, with one perfect trigonal prismatic sheet of 12 formula units between the two faces of a film of the insulator. The film was melted and quenched alone by the learned potential PET-MAD, with every mass set to 25 u, and four hydrogens on each face, which extra anions balance (two H₂O in an oxide). Restraints kept it within 21 Å, the anions apart, and each hydrogen on an anion near its face. That potential, with D3's dispersion, laid the sheet on the film and set the stack's height. Then r²SCAN+rVV10 relaxed its atoms for up to about eight steps at Γ, and r²SCAN at one other k-point lined up the sheet and the film's middle by the potentials at their atoms. The insulator's edges are medians over 6 cells of the glass alone, which PET-MAD quenched and r²SCAN relaxed. They are from PBE0 with 1/ε∞ of exact exchange, in one snapshot of PET-MAD's zero-point and 300 K vibrations. The sheet is cut from the 2H crystal, as r²SCAN+rVV10 relaxes that. Its edges are the free sheet's in HSE06, each moved as spin–orbit coupling moves r²SCAN's. The code is our DFT code, but for the crystal, the spin–orbit shifts and the glass's ε∞, which are VASP's.", "check_against_measurements": {"summary": "This method failed its check, against 20 barriers for holes by photoemission on MoS₂ and WS₂ of one or more layers. A change of insulator was 1.31 eV off (root mean square), where 0.5 was allowed and predicting no change gives 1.28. The values were 1.0 eV off, and the worst, one each of TiO₂ and ZnO, 2.5 eV. Three changes of channel on silica were 0.95 eV off, against 0.57. Six conduction edges by internal photoemission were from 0.4 eV too low to 1.4 eV too high. These figures are from before hydrogen was tethered to the anions in the melt. The channel's gap, which the barrier for electrons subtracts, is unchecked, as are the density, the permittivity and the bonds.", "properties": {}}, "caveats": ["The barriers rest on the dipoles of the film's faces, which the potential and the assumed amount of hydrogen set, and the standard errors leave that out. The potential feels no long-range field, and nothing keeps a film unpolarised. So a stack's barriers are for the film's middle, between faces whose own can differ by 2 eV. An insulator that is grown on a sheet may meet it quite differently, and its screening of the sheet's gap isn't included.", "A stack has a gap if r²SCAN gives it over 0.3 eV at its one k-point. The others are averaged in, and the mean is unsound if they are the majority.", "By our own rule, a cell is partly crystallised if its cations' strongest Bragg peak is over half a perfect crystal's. Glassy ones have 0.15 to 0.4 of it, and some lie between.", "The hybrid's gaps of these glasses can miss those of real films by about 2 eV either way. Silica's is 9.9 eV against a measured 8.9 (Afanas'ev and Stesmans, 2000).", "The quick quench leaves defects in some films, such as molecules of water, or silicon with under four anions."], "this_stack": {"electron_barrier_ev": 1.414, "hole_barrier_ev": 1.963, "r2scan_gap_at_one_k_point_ev": 2.101}, "mean_of_all_stacks": {"electron_barrier_ev": 1.167, "hole_barrier_ev": 2.209, "percent_with_a_gap": 100.0}, "partly_crystallised": false, "strongest_bragg_peak_of_the_cations": 0.259, "closest_pair_across_without_hydrogen": {"atoms": "S–O", "angstrom": 2.83}, "hydrogens_on_no_anion": 0, "oxygens_with_two_or_more_hydrogens": 1, "quench_ps": 13.8, "structure_from_learned_potential": {"lattice_angstrom": [[11.0, 0.0, 0.0], [-5.5, 9.526, 0.0], [0.0, 0.0, 26.178]], "sites_fractional": [["Mo", 0.1569, 0.6504, 0.0631], ["S", 0.8222, 0.3173, 0.0038], ["S", 0.8251, 0.3185, 0.1227], ["Mo", 0.3246, 0.9843, 0.0629], ["S", 0.9908, 0.6504, 0.0038], ["S", 0.9916, 0.6511, 0.1227], ["Mo", 0.1588, 0.1514, 0.0626], ["S", 0.8243, 0.8182, 0.0043], ["S", 0.8264, 0.8193, 0.1228], ["Mo", 0.3238, 0.484, 0.063], ["S", 0.9897, 0.1498, 0.0038], ["S", 0.9924, 0.1532, 0.1213], ["Mo", 0.49, 0.8176, 0.0641], ["S", 0.1578, 0.4849, 0.0032], ["S", 0.1565, 0.4836, 0.1223], ["Mo", 0.4909, 0.3189, 0.0636], ["S", 0.1581, 0.9838, 0.0031], ["S", 0.1589, 0.9844, 0.1216], ["Mo", 0.6583, 0.6512, 0.0636], ["S", 0.3257, 0.319, 0.0035], ["S", 0.323, 0.3178, 0.1227], ["Mo", 0.8239, 0.9848, 0.0637], ["S", 0.492, 0.6525, 0.0042], ["S", 0.4901, 0.65, 0.1227], ["Mo", 0.6568, 0.1521, 0.0642], ["S", 0.3246, 0.8171, 0.004], ["S", 0.3226, 0.8173, 0.1227], ["Mo", 0.8243, 0.4847, 0.0635], ["S", 0.4918, 0.1529, 0.0042], ["S", 0.4896, 0.152, 0.123], ["Mo", 0.992, 0.8172, 0.063], ["S", 0.6579, 0.4851, 0.0042], ["S", 0.6579, 0.4849, 0.1229], ["Mo", 0.9902, 0.3182, 0.0626], ["S", 0.6552, 0.9852, 0.0058], ["S", 0.6577, 0.9853, 0.1236], ["O", 0.9321, 0.1178, 0.7943], ["O", 0.6512, 0.7711, 0.3426], ["Ta", 0.2387, 0.3573, 0.7136], ["O", 0.1996, 0.5334, 0.5817], ["O", 0.348, 0.4035, 0.3209], ["O", 0.7481, 0.9659, 0.9048], ["O", 0.7322, 0.8822, 0.6212], ["O", 0.4195, 0.151, 0.5568], ["Ta", 0.9394, 0.5354, 0.2861], ["O", 0.9399, 0.3818, 0.6441], ["O", 0.5881, 0.2414, 0.3023], ["O", 0.1082, 0.1704, 0.7144], ["O", 0.8362, 0.6878, 0.6335], ["O", 0.9831, 0.2373, 0.8878], ["Ta", 0.2431, 0.9003, 0.6596], ["O", 0.7849, 0.4193, 0.7228], ["O", 0.8689, 0.132, 0.226], ["O", 0.6051, 0.8427, 0.715], ["O", 0.207, 0.9064, 0.5889], ["O", 0.8694, 0.4797, 0.3523], ["O", 0.4099, 0.3792, 0.7379], ["Ta", 0.4064, 0.738, 0.7029], ["O", 0.0436, 0.8692, 0.4978], ["O", 0.4732, 0.521, 0.466], ["Ta", 0.0077, 0.1016, 0.2568], ["O", 0.181, 0.6896, 0.4305], ["Ta", 0.7678, 0.5193, 0.5252], ["O", 0.5744, 0.0784, 0.8778], ["Ta", 0.5107, 0.8143, 0.3641], ["O", 0.6467, 0.7343, 0.2346], ["O", 0.6089, 0.9956, 0.3293], ["Ta", 0.779, 0.7326, 0.3048], ["Ta", 0.7486, 0.4224, 0.4139], ["O", 0.692, 0.8546, 0.8104], ["Be", 0.9276, 0.2831, 0.2416], ["O", 0.6889, 0.63, 0.5331], ["Ta", 0.5953, 0.8908, 0.5847], ["Ta", 0.3049, 0.3568, 0.4827], ["O", 0.9015, 0.6742, 0.2647], ["Ta", 0.0495, 0.5474, 0.6046], ["Ta", 0.2358, 0.4837, 0.299], ["Ta", 0.7321, 0.7354, 0.6678], ["O", 0.8712, 0.3842, 0.2426], ["Ta", 0.3287, 0.5691, 0.8357], ["O", 0.8585, 0.3154, 0.8005], ["O", 0.1158, 0.1196, 0.3205], ["O", 0.6013, 0.4209, 0.3789], ["O", 0.3823, 0.6361, 0.7701], ["Ta", 0.9484, 0.8264, 0.4327], ["O", 0.8544, 0.6068, 0.4547], ["O", 0.3682, 0.6738, 0.3289], ["Ta", 0.5968, 0.7185, 0.4877], ["O", 0.872, 0.9133, 0.7133], ["O", 0.1402, 0.5049, 0.8503], ["O", 0.2817, 0.5497, 0.6795], ["Ta", 0.7677, 0.9805, 0.7544], ["O", 0.8794, 0.7444, 0.364], ["O", 0.9162, 0.4049, 0.4429], ["O", 0.7862, 0.14, 0.7104], ["O", 0.2253, 0.1631, 0.5063], ["O", 0.4019, 0.9176, 0.3849], ["O", 0.3335, 0.5548, 0.2357], ["O", 0.2679, 0.2705, 0.4167], ["O", 0.7121, 0.3638, 0.8804], ["Ta", 0.5941, 0.4062, 0.7254], ["O", 0.569, 0.2775, 0.7848], ["O", 0.5561, 0.3307, 0.6619], ["O", 0.4298, 0.8027, 0.6328], ["O", 0.767, 0.7944, 0.4524], ["O", 0.152, 0.9094, 0.3999], ["O", 0.962, 0.576, 0.5495], ["O", 0.6216, 0.0759, 0.594], ["O", 0.1264, 0.9472, 0.691], ["O", 0.4804, 0.689, 0.5552], ["O", 0.7, 0.3768, 0.5786], ["Ta", 0.1832, 0.0973, 0.3811], ["O", 0.373, 0.147, 0.3565], ["O", 0.1172, 0.6891, 0.6506], ["O", 0.6605, 0.2159, 0.4045], ["O", 0.279, 0.3463, 0.6452], ["O", 0.3171, 0.9467, 0.4772], ["Ta", 0.6704, 0.2308, 0.8288], ["O", 0.1089, 0.0947, 0.2067], ["Ta", 0.8883, 0.3323, 0.7132], ["O", 0.5074, 0.7634, 0.4335], ["O", 0.6471, 0.0482, 0.7952], ["O", 0.069, 0.3887, 0.7414], ["Be", 0.2653, 0.8609, 0.4225], ["O", 0.4173, 0.0641, 0.6558], ["O", 0.1786, 0.4235, 0.4801], ["Ta", 0.2292, 0.9965, 0.5234], ["O", 0.1395, 0.4443, 0.3683], ["O", 0.0765, 0.3194, 0.2685], ["Ta", 0.3678, 0.5249, 0.6051], ["O", 0.4373, 0.7561, 0.8675], ["Ta", 0.1048, 0.4997, 0.43], ["O", 0.3144, 0.832, 0.7198], ["O", 0.6354, 0.5356, 0.2886], ["O", 0.5375, 0.6134, 0.6455], ["O", 0.4286, 0.5009, 0.8741], ["O", 0.6534, 0.3748, 0.4809], ["Ta", 0.5345, 0.1081, 0.355], ["O", 0.2243, 0.3605, 0.804], ["Ta", 0.4959, 0.36, 0.3105], ["O", 0.6604, 0.9081, 0.5182], ["O", 0.3685, 0.4102, 0.5545], ["O", 0.8819, 0.9106, 0.2752], ["Be", 0.0387, 0.0123, 0.706], ["O", 0.1255, 0.5886, 0.2865], ["Ta", 0.5503, 0.2015, 0.605], ["Ta", 0.6072, 0.9263, 0.8574], ["O", 0.6833, 0.6018, 0.7257], ["O", 0.0019, 0.0147, 0.4166], ["Ta", 0.0344, 0.3055, 0.8188], ["O", 0.4132, 0.2819, 0.2459], ["H", 0.6076, 0.65, 0.2141], ["H", 0.4075, 0.6509, 0.2333], ["H", 0.4308, 0.2182, 0.2266], ["H", 0.701, 0.8139, 0.2125], ["H", 0.7167, 0.3713, 0.9172], ["H", 0.8388, 0.053, 0.9063], ["H", 0.4151, 0.4081, 0.8702], ["H", 0.0148, 0.3003, 0.9167]]}, "structure_after_r2scan": {"lattice_angstrom": [[11.0, 0.0, 0.0], [-5.5, 9.526, 0.0], [0.0, 0.0, 26.178]], "sites_fractional": [["Mo", 0.1253, 0.6161, 0.0618], ["S", 0.7907, 0.2822, 0.002], ["S", 0.7937, 0.2836, 0.1214], ["Mo", 0.292, 0.9495, 0.0618], ["S", 0.9592, 0.6163, 0.002], ["S", 0.9591, 0.6168, 0.1215], ["Mo", 0.1264, 0.1162, 0.0609], ["S", 0.7922, 0.7835, 0.0019], ["S", 0.7935, 0.7843, 0.121], ["Mo", 0.2925, 0.4493, 0.0616], ["S", 0.9585, 0.1152, 0.0017], ["S", 0.9602, 0.1166, 0.12], ["Mo", 0.458, 0.7826, 0.0629], ["S", 0.1264, 0.4503, 0.0017], ["S", 0.125, 0.4484, 0.1213], ["Mo", 0.4589, 0.2838, 0.0618], ["S", 0.1265, 0.9491, 0.0015], ["S", 0.1256, 0.9499, 0.1209], ["Mo", 0.6261, 0.6169, 0.0617], ["S", 0.2935, 0.284, 0.0015], ["S", 0.2913, 0.2824, 0.1212], ["Mo", 0.7917, 0.9501, 0.0615], ["S", 0.4594, 0.6178, 0.0024], ["S", 0.4592, 0.6151, 0.1217], ["Mo", 0.6251, 0.1168, 0.0625], ["S", 0.2928, 0.7829, 0.0025], ["S", 0.2906, 0.7826, 0.1221], ["Mo", 0.7926, 0.45, 0.0618], ["S", 0.4592, 0.117, 0.0025], ["S", 0.458, 0.1169, 0.1218], ["Mo", 0.9597, 0.7834, 0.0614], ["S", 0.6258, 0.4504, 0.0022], ["S", 0.6261, 0.4502, 0.1216], ["Mo", 0.9588, 0.2827, 0.061], ["S", 0.6215, 0.9488, 0.0038], ["S", 0.6262, 0.9502, 0.1223], ["O", 0.9447, 0.1288, 0.7945], ["O", 0.6604, 0.7797, 0.3442], ["Ta", 0.2457, 0.3674, 0.7129], ["O", 0.2125, 0.5462, 0.5801], ["O", 0.355, 0.4132, 0.3211], ["O", 0.7527, 0.984, 0.9053], ["O", 0.7416, 0.896, 0.6219], ["O", 0.4318, 0.1646, 0.5581], ["Ta", 0.9447, 0.5404, 0.2877], ["O", 0.955, 0.3898, 0.6433], ["O", 0.5978, 0.2509, 0.3047], ["O", 0.1177, 0.1792, 0.713], ["O", 0.8365, 0.6969, 0.6318], ["O", 0.9793, 0.2531, 0.887], ["Ta", 0.2607, 0.9114, 0.6606], ["O", 0.7799, 0.4122, 0.7166], ["O", 0.8773, 0.138, 0.2275], ["O", 0.6185, 0.8532, 0.716], ["O", 0.2244, 0.9208, 0.5901], ["O", 0.8794, 0.4886, 0.3549], ["O", 0.4163, 0.3901, 0.7378], ["Ta", 0.4207, 0.7443, 0.7006], ["O", 0.0551, 0.8805, 0.4999], ["O", 0.4888, 0.5328, 0.4656], ["Ta", 0.0194, 0.1104, 0.257], ["O", 0.191, 0.6998, 0.4323], ["Ta", 0.7794, 0.5334, 0.5273], ["O", 0.5734, 0.0871, 0.874], ["Ta", 0.521, 0.8238, 0.3648], ["O", 0.655, 0.7439, 0.2373], ["O", 0.6198, 0.0062, 0.331], ["Ta", 0.7883, 0.7419, 0.3054], ["Ta", 0.7585, 0.4301, 0.4162], ["O", 0.7039, 0.8673, 0.8117], ["Be", 0.9342, 0.2878, 0.2441], ["O", 0.6983, 0.6424, 0.5342], ["Ta", 0.6064, 0.9059, 0.5847], ["Ta", 0.3203, 0.3706, 0.4811], ["O", 0.9057, 0.678, 0.266], ["Ta", 0.0615, 0.5576, 0.605], ["Ta", 0.2427, 0.4932, 0.3004], ["Ta", 0.7401, 0.7495, 0.6687], ["O", 0.8767, 0.3878, 0.2451], ["Ta", 0.3386, 0.5792, 0.8342], ["O", 0.8669, 0.327, 0.7963], ["O", 0.1285, 0.1267, 0.321], ["O", 0.6106, 0.4279, 0.3811], ["O", 0.3923, 0.6402, 0.7679], ["Ta", 0.9617, 0.835, 0.4334], ["O", 0.8652, 0.6193, 0.4561], ["O", 0.3769, 0.6832, 0.3303], ["Ta", 0.61, 0.7323, 0.488], ["O", 0.8855, 0.9212, 0.7136], ["O", 0.1494, 0.5183, 0.847], ["O", 0.2836, 0.5578, 0.6779], ["Ta", 0.7828, 0.9907, 0.7557], ["O", 0.8893, 0.7553, 0.365], ["O", 0.9267, 0.4162, 0.4461], ["O", 0.7993, 0.1445, 0.7086], ["O", 0.2447, 0.1739, 0.5026], ["O", 0.4112, 0.927, 0.3861], ["O", 0.338, 0.5681, 0.2367], ["O", 0.2745, 0.2872, 0.4149], ["O", 0.7354, 0.3721, 0.8801], ["Ta", 0.5996, 0.4166, 0.7242], ["O", 0.578, 0.2937, 0.7853], ["O", 0.5542, 0.3474, 0.6597], ["O", 0.4373, 0.8196, 0.6318], ["O", 0.7793, 0.8058, 0.4535], ["O", 0.1624, 0.9184, 0.4019], ["O", 0.974, 0.5872, 0.5503], ["O", 0.6347, 0.0912, 0.5944], ["O", 0.1423, 0.9569, 0.6921], ["O", 0.4936, 0.7017, 0.5561], ["O", 0.7134, 0.3919, 0.5812], ["Ta", 0.1927, 0.1087, 0.3825], ["O", 0.3845, 0.159, 0.3603], ["O", 0.1271, 0.7001, 0.6505], ["O", 0.6715, 0.2246, 0.4075], ["O", 0.2911, 0.358, 0.6448], ["O", 0.33, 0.9544, 0.479], ["Ta", 0.6787, 0.2414, 0.8271], ["O", 0.1184, 0.103, 0.2065], ["Ta", 0.8949, 0.3363, 0.7117], ["O", 0.5165, 0.7734, 0.4347], ["O", 0.6633, 0.0618, 0.795], ["O", 0.0773, 0.3967, 0.7406], ["Be", 0.2759, 0.8696, 0.4235], ["O", 0.4341, 0.0784, 0.6582], ["O", 0.1943, 0.4378, 0.4804], ["Ta", 0.2416, 0.0065, 0.5237], ["O", 0.1476, 0.4552, 0.3693], ["O", 0.0837, 0.326, 0.271], ["Ta", 0.375, 0.535, 0.6041], ["O", 0.4426, 0.7654, 0.8655], ["Ta", 0.1145, 0.5099, 0.4315], ["O", 0.3294, 0.8381, 0.7197], ["O", 0.6413, 0.5438, 0.2915], ["O", 0.5386, 0.6343, 0.6499], ["O", 0.4389, 0.5102, 0.8714], ["O", 0.6645, 0.3877, 0.4836], ["Ta", 0.5459, 0.1184, 0.3572], ["O", 0.2297, 0.3678, 0.804], ["Ta", 0.5032, 0.3683, 0.3132], ["O", 0.6724, 0.9212, 0.5184], ["O", 0.3778, 0.4208, 0.5541], ["O", 0.8929, 0.9192, 0.2762], ["Be", 0.0521, 0.0208, 0.7056], ["O", 0.1317, 0.5972, 0.2878], ["Ta", 0.5613, 0.2159, 0.6063], ["Ta", 0.6125, 0.9376, 0.8573], ["O", 0.6932, 0.6117, 0.7255], ["O", 0.0126, 0.024, 0.4182], ["Ta", 0.0423, 0.3199, 0.8182], ["O", 0.424, 0.2877, 0.2484], ["H", 0.5948, 0.6553, 0.2206], ["H", 0.3878, 0.6677, 0.2302], ["H", 0.446, 0.2256, 0.2299], ["H", 0.7024, 0.8163, 0.2118], ["H", 0.751, 0.3712, 0.9164], ["H", 0.8447, 0.0702, 0.9056], ["H", 0.4189, 0.4145, 0.8718], ["H", 0.0091, 0.3129, 0.917]]}, "definitions": "The barrier for holes is the channel's valence edge less the insulator's, and that for electrons is the insulator's conduction edge less the channel's. By our own rule, the glass's valence edge passes over one filled level for every 20 anions, which in oxides usually puts it 0.2 to 0.7 eV under the highest, and with nitrogen can put it further. Its conduction edge passes over up to as many empty levels that are spread over fewer than ten atoms.", "run_times": ["r²SCAN and HSE06 on the channel in our DFT code, 2 runs (3 to 12 atoms): 8 to 30 s each on 16 vCPUs (AMD EPYC, Intel Xeon).", "melt, quench and vibrations of the glass with PET-MAD, 6 runs (97 atoms): 1,395 to 1,918 s each on 4 vCPUs (AMD EPYC).", "r²SCAN relaxation of the glass in our DFT code, 6 runs (97 atoms): 263 to 558 s each on 16 vCPUs (AMD EPYC, Intel Xeon).", "levels of the glass in our DFT code, once with HSE06 and twice with dielectric-dependent PBE0, 6 runs (97 atoms): 185 to 330 s each on 16 vCPUs (AMD EPYC).", "melt and quench of the film with PET-MAD, 16 runs (123 atoms): 1,360 to 2,225 s each on 4 vCPUs (AMD EPYC).", "relaxation of the sheet on the film with PET-MAD and D3, 16 runs (159 atoms): 484 to 1,127 s each on 4 vCPUs (AMD EPYC).", "r²SCAN+rVV10 relaxation of the stack in our DFT code, 16 runs (159 atoms): 62 to 156 s each on 16 vCPUs (AMD EPYC, Intel Xeon)."]}